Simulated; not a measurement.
{"molecule": "ZrMeCl3", "what": "How trichloro(methyl)zirconium ionises, takes up an electron and breaks into ions, in the gas", "formula": "CH3Cl3Zr", "ligands": {"Me": "methyl"}, "about": "Each species is calculated as one molecule in vacuum, in its lowest form found. Molecules are chosen to fill series, and some have never been made.", "series": ["The ions of MMeCl3, in the gas", "The ions of ZrCl3X, in the gas", "The ions of ZrMe₄₋ₙClₙ, in the gas", "The ions of ZrMeClₙ, in the gas", "Ions by the loss of Me from MMeCl3, in the gas", "Ions by the loss of X from ZrCl3X, in the gas", "Ions by the loss of Me from ZrMeClₙ, in the gas", "Ions by the loss of Cl from MMeCl3, in the gas", "Ions by the loss of Cl from ZrCl3X, in the gas", "Ions by the loss of Cl from ZrMeClₙ, in the gas"], "method": {"program": "PySCF 2.15.1, with density fitting. Our own code converges most of its orbitals, by direct minimisation, moves the atoms, and does some of its sums in a faster order.", "structures": "Relaxed in ωB97X-D3(BJ) and def2-TZVP (def2-SVP on C and H past 12 atoms), with core potentials beyond Kr, and with diffuse s and p functions for an anion. Differences of its forces gave the harmonic vibrations. Hirshfeld's charges and spins rest on spherical, spin-restricted Hartree–Fock atoms in their ground configurations, with fractional fillings.", "search": "A neutral's shapes, conformers and spins were searched with the learned potential OrbMol-v2, and then with DFT. Each ion was relaxed in its likely spins, first in def2-SVP, from the neutral's structure, from forms that the potential proposed and, with up to 8 atoms, from stretched and bent ones. It's the lowest form that any start reached, even if its bonds changed. Other isomers weren't searched for, and may lie lower.", "energies": "Differences of single points on those structures, with all electrons and scalar relativity (X2C), in x2c-TZVPPall with diffuse s, p and d functions (on H, x2c-TZVPall with a diffuse s). Each electronic state is the lowest found in ωB97X-D3(BJ), and the other methods start from it. Open shells are unrestricted, and so is a singlet where that was found to lower it. The main method is ωB97M-V, whose VV10 term is added after convergence, and B2GP-PLYP is a double hybrid. Each species has the spin that is lowest in ωB97M-V, unless all three other functionals put another lower. PBE0, and r²SCAN more so, tend to spread a hole or an extra electron too widely, which makes such ions too stable. An anion counts only if it holds its electron, in ωB97M-V and at its own structure, since the energy of one that doesn't depends on the basis.", "CCSD(T)": "On BHandHLYP's determinant of the same state, in x2c-QZVPPall with diffuse s to f functions (on H, x2c-TZVPPall with diffuse s and p). The empty orbitals are cut to the natural ones with fillings over about 10⁻⁴, and MP2 adds the rest. The valence is correlated, with the outer core of groups 1 to 12 and the filled d shell of groups 13 and 14. It isn't extrapolated to a complete basis.", "shared_terms": "Every method's value includes the same spin–orbit shift, from two-component X2C with Boettger's screening, in a split-valence basis, with 30% exact and 70% non-collinear Slater exchange, whose spin part is scaled where a transition metal's spin would otherwise change. In tests that scaling itself lowered a state by up to 0.14 eV (2% of an ionisation energy), and which states had it isn't recorded. The shift can also miss much of a degenerate level's lowering, which matters most in small radicals of heavy metals. Adiabatic values and thresholds are for 0 K, with the same unscaled zero-point energies. Vertical ones have none. An affinity is positive where the anion lies below the neutral.", "neutrals_whose_search_was_refined_in_PBE0-D3(BJ)_in_dft": ["ZrMeCl3", "ZrCl3", "CH3", "ZrMeCl2"]}, "checks_against_measurements": ["On 24 measured vertical ionisation energies of transition metals' compounds (d⁰ and d¹⁰ halides and oxides, metallocenes and two carbonyls), ωB97M-V is off by a mean of 0.22 eV (2.3%), which passes the limit of 5% that was set beforehand, as do its trends. It had no case like this one, so this counts as unchecked.", "On 23 measured adiabatic ionisation energies of transition metals' compounds (small oxides, carbonyls, Cp compounds and three monofluorides), ωB97M-V is off by a mean of 0.22 eV (2.9%), which passes the limit of 5% that was set beforehand, as do its trends. It had no case like this one, so this counts as unchecked.", "On 36 measured adiabatic electron affinities of transition metals' compounds (mostly oxides and carbonyls, with only two halides), ωB97M-V is off by a mean of 0.20 eV (9.8%), which passes the limit of 12% that was set beforehand, as do its trends. It had no case like this one, so this counts as unchecked.", "On 14 measured vertical detachment energies (two thirds of them of metal halides' closed-shell anions), ωB97M-V is off by a mean of 0.13 eV (2.7%), but that is too few to judge. It gave no value for 1 more. Its mean signed error is -2.0%, and its largest is 0.22 eV. Its differences between related molecules are 17% off, and 5 of the 5 that are clearly not zero have the right sign. The other methods' mean errors are PBE0-D3(BJ) 11.1% on 14, r²SCAN-D4 15.0% on 14, B2GP-PLYP-D3(BJ) 5.4% on 14, CCSD(T) 1.2% on 14.", "On 16 measured thresholds of dissociative ionisation (of halomethanes, three hydrides and three carbonyls), ωB97M-V is off by a mean of 0.25 eV (2.1%), which passes the limit of 3% that was set beforehand, as do its trends. It had no case like this one, so this counts as unchecked.", "Vertical affinities and the other thresholds have no check of their own."], "check_of_the_search": "120 of these molecules, of up to 25 atoms, were drawn at random and calculated again from other starts, with twice the search. Of 63 main-group ones, 59 kept their ionisation energies and adiabatic affinity within 0.05 eV (about 0.5% of an ionisation energy), and in 1 a value changed by over 0.2 eV or only one search found the ion. Of 57 with a transition metal, 54 kept their ionisation energies and adiabatic affinity within 0.05 eV (about 0.5% of an ionisation energy), and in none a value changed by over 0.2 eV or only one search found the ion.", "check_in_a_second_code": "Psi4 1.11 repeated ωB97M-V's single points for 56 small molecules drawn at random, from its own first guess and with no search for the electronic state. Of 99 adiabatic ionisation energies and affinities, 88 agree within 0.02 eV (about 0.2% of an ionisation energy, or 1% of an affinity), and 9 differ by over 0.1 eV. In 8 of those Psi4's total energies are the higher, as they would be if it stopped in a higher state. The median difference is 0.3 meV. ", "doubts": ["Some of these results are doubtful; see the notes after them."], "ionisation": {"vertical_ionisation_energy": {"eV": {"ωB97M-V": 10.62, "PBE0-D3(BJ)": 10.43, "r²SCAN-D4": 10.25, "B2GP-PLYP-D3(BJ)": 10.48, "CCSD(T)": 10.57}, "agreement": "They agree on its sign, and span 0.37 eV (3% of ωB97M-V's).", "of_which_eV": {"spin–orbit": 0.0}}, "adiabatic_ionisation_energy": {"eV": {"ωB97M-V": 9.66, "PBE0-D3(BJ)": 9.52, "r²SCAN-D4": 9.41, "B2GP-PLYP-D3(BJ)": 9.56, "CCSD(T)": 9.64}, "agreement": "They agree on its sign, and span 0.25 eV (3% of ωB97M-V's).", "of_which_eV": {"zero-point": -0.05, "spin–orbit": 0.0}}, "the_ion's_relaxation_from_the_neutral's_structure_in_ωB97M-V_eV": -0.91, "the_orbital_that_is_emptied_in_ωB97M-V": {"percent_on": {"C 2p": 66, "Zr 4d": 18, "H 1s": 4}, "rms_radius_Å": 1.4, "without_that_electron_it_is_a": "doublet"}}, "attachment": {"vertical_electron_affinity": {"eV": {"ωB97M-V": 0.7, "PBE0-D3(BJ)": 0.67, "r²SCAN-D4": 0.53, "B2GP-PLYP-D3(BJ)": 0.55, "CCSD(T)": 0.59}, "agreement": "They agree on its sign, and span 0.17 eV (24% of ωB97M-V's).", "of_which_eV": {"spin–orbit": 0.01}}, "adiabatic_electron_affinity": {"eV": {"ωB97M-V": 1.27, "PBE0-D3(BJ)": 1.18, "r²SCAN-D4": 1.14, "B2GP-PLYP-D3(BJ)": 1.14, "CCSD(T)": 1.19}, "agreement": "They agree on its sign, and span 0.13 eV (10% of ωB97M-V's).", "of_which_eV": {"zero-point": 0.03, "spin–orbit": 0.0}}, "anion's_vertical_detachment_energy": {"eV": {"ωB97M-V": 1.88, "PBE0-D3(BJ)": 1.82, "r²SCAN-D4": 1.73, "B2GP-PLYP-D3(BJ)": 1.75, "CCSD(T)": 1.8}, "agreement": "They agree on its sign, and span 0.15 eV (8% of ωB97M-V's).", "of_which_eV": {"spin–orbit": 0.0}}, "the_ion's_relaxation_from_the_neutral's_structure_in_ωB97M-V_eV": -0.55, "the_extra_electron's_orbital_in_the_relaxed_anion_in_ωB97M-V": {"percent_on": {"Zr 4d": 74, "Cl 3p": 9, "Zr 5s": 9, "beyond the free atoms' filled and partly filled shells": 7}, "rms_radius_Å": 1.6, "without_that_electron_it_is_a": "singlet"}}, "breaking": {"a_threshold_is": "The least energy that an electron has to bring, for two parts at rest in their lowest forms. An ion can appear later than that, since no barrier or rate of breaking is calculated, and attachment happens only at the molecule's resonances, which aren't calculated either. A negative threshold means that the step gives out energy. To break a bond into neutrals or an ion pair, an electron usually has to excite the molecule first, which can take several eV more than the energy given. Only the breaks that are listed were calculated, and another, such as one within a ligand or the loss of H2 or HX, may need less.", "breaks": [{"parts": [{"species": "ZrCl3", "name": "zirconium trichloride", "spins": {"ZrCl3": "doublet", "ZrCl3⁺": "singlet", "ZrCl3⁻": "singlet"}, "in_ωB97M-V_eV": {"adiabatic ionisation energy": 7.89, "adiabatic electron affinity": 1.42}}, {"species": "CH3", "name": "methyl radical", "spins": {"CH3": "doublet", "CH3⁺": "singlet", "CH3⁻": "singlet"}, "in_ωB97M-V_eV": {"adiabatic ionisation energy": 9.74, "adiabatic electron affinity": 0.05}}], "thresholds": [{"bond dissociation energy at 0 K": "ZrMeCl3 → ZrCl3 + CH3", "eV": {"ωB97M-V": 3.0, "PBE0-D3(BJ)": 2.95, "r²SCAN-D4": 2.85, "B2GP-PLYP-D3(BJ)": 2.99, "CCSD(T)": 3.0}, "agreement": "They agree on its sign, and span 0.15 eV (5% of ωB97M-V's).", "of_which_eV": {"zero-point": -0.14, "spin–orbit": 0.0}}, {"dissociative ionisation": "e⁻ + ZrMeCl3 → ZrCl3⁺ + CH3 + 2 e⁻", "eV": {"ωB97M-V": 10.89, "PBE0-D3(BJ)": 10.76, "r²SCAN-D4": 10.62, "B2GP-PLYP-D3(BJ)": 10.82, "CCSD(T)": 10.88}, "agreement": "They agree on its sign, and span 0.27 eV (2% of ωB97M-V's).", "of_which_eV": {"zero-point": -0.12, "spin–orbit": 0.0}, "dissociation_energy_of_ZrMeCl3⁺_into_these_in_ωB97M-V_eV": 1.23}, {"dissociative ionisation": "e⁻ + ZrMeCl3 → ZrCl3 + CH3⁺ + 2 e⁻", "eV": {"ωB97M-V": 12.73, "PBE0-D3(BJ)": 12.94, "r²SCAN-D4": 13.0, "B2GP-PLYP-D3(BJ)": 12.77, "CCSD(T)": 12.8}, "agreement": "They agree on its sign, and span 0.27 eV (2% of ωB97M-V's).", "of_which_eV": {"zero-point": -0.09, "spin–orbit": 0.0}, "dissociation_energy_of_ZrMeCl3⁺_into_these_in_ωB97M-V_eV": 3.08}, {"dissociative attachment": "e⁻ + ZrMeCl3 → ZrCl3⁻ + CH3", "eV": {"ωB97M-V": 1.58, "PBE0-D3(BJ)": 1.66, "r²SCAN-D4": 1.56, "B2GP-PLYP-D3(BJ)": 1.69, "CCSD(T)": 1.54}, "agreement": "They agree on its sign, and span 0.15 eV (9% of ωB97M-V's).", "of_which_eV": {"zero-point": -0.16, "spin–orbit": 0.0}, "dissociation_energy_of_ZrMeCl3⁻_into_these_in_ωB97M-V_eV": 2.85}, {"dissociative attachment": "e⁻ + ZrMeCl3 → ZrCl3 + CH3⁻", "eV": {"ωB97M-V": 2.95, "PBE0-D3(BJ)": 3.02, "r²SCAN-D4": 2.98, "B2GP-PLYP-D3(BJ)": 3.04, "CCSD(T)": 2.94}, "agreement": "They agree on its sign, and span 0.10 eV (3% of ωB97M-V's).", "of_which_eV": {"zero-point": -0.17, "spin–orbit": 0.0}, "dissociation_energy_of_ZrMeCl3⁻_into_these_in_ωB97M-V_eV": 4.22}, {"ion pair": "e⁻ + ZrMeCl3 → ZrCl3⁺ + CH3⁻ + e⁻", "eV": {"ωB97M-V": 10.83, "PBE0-D3(BJ)": 10.84, "r²SCAN-D4": 10.75, "B2GP-PLYP-D3(BJ)": 10.87, "CCSD(T)": 10.83}, "agreement": "They agree on its sign, and span 0.12 eV (1% of ωB97M-V's).", "of_which_eV": {"zero-point": -0.15, "spin–orbit": 0.0}}]}, {"parts": [{"species": "ZrMeCl2", "name": "dichloro(methyl)zirconium", "spins": {"ZrMeCl2": "doublet", "ZrMeCl2⁺": "singlet", "ZrMeCl2⁻": "singlet"}, "in_ωB97M-V_eV": {"adiabatic ionisation energy": 7.32, "adiabatic electron affinity": 1.09}}, {"species": "Cl", "name": "chlorine atom", "spins": {"Cl": "doublet", "Cl⁺": "triplet", "Cl⁻": "singlet"}, "in_ωB97M-V_eV": {"adiabatic ionisation energy": 12.99, "adiabatic electron affinity": 3.59}}], "thresholds": [{"bond dissociation energy at 0 K": "ZrMeCl3 → ZrMeCl2 + Cl", "eV": {"ωB97M-V": 5.1, "PBE0-D3(BJ)": 5.08, "r²SCAN-D4": 5.16, "B2GP-PLYP-D3(BJ)": 5.16, "CCSD(T)": 5.12}, "agreement": "They agree on its sign, and span 0.08 eV (2% of ωB97M-V's).", "of_which_eV": {"zero-point": -0.06, "spin–orbit": -0.04}}, {"dissociative ionisation": "e⁻ + ZrMeCl3 → ZrMeCl2⁺ + Cl + 2 e⁻", "eV": {"ωB97M-V": 12.41, "PBE0-D3(BJ)": 12.33, "r²SCAN-D4": 12.37, "B2GP-PLYP-D3(BJ)": 12.45, "CCSD(T)": 12.46}, "agreement": "They agree on its sign, and span 0.13 eV (1% of ωB97M-V's).", "of_which_eV": {"zero-point": -0.04, "spin–orbit": -0.04}, "dissociation_energy_of_ZrMeCl3⁺_into_these_in_ωB97M-V_eV": 2.76}, {"dissociative ionisation": "e⁻ + ZrMeCl3 → ZrMeCl2 + Cl⁺ + 2 e⁻", "eV": {"ωB97M-V": 18.08, "PBE0-D3(BJ)": 18.05, "r²SCAN-D4": 18.18, "B2GP-PLYP-D3(BJ)": 18.05, "CCSD(T)": 18.02}, "agreement": "They agree on its sign, and span 0.16 eV (1% of ωB97M-V's).", "of_which_eV": {"zero-point": -0.06, "spin–orbit": -0.01}, "dissociation_energy_of_ZrMeCl3⁺_into_these_in_ωB97M-V_eV": 8.43}, {"dissociative attachment": "e⁻ + ZrMeCl3 → ZrMeCl2⁻ + Cl", "eV": {"ωB97M-V": 4.0, "PBE0-D3(BJ)": 4.09, "r²SCAN-D4": 4.14, "B2GP-PLYP-D3(BJ)": 4.1, "CCSD(T)": 3.93}, "agreement": "They agree on its sign, and span 0.21 eV (5% of ωB97M-V's).", "of_which_eV": {"zero-point": -0.09, "spin–orbit": -0.04}, "dissociation_energy_of_ZrMeCl3⁻_into_these_in_ωB97M-V_eV": 5.27}, {"dissociative attachment": "e⁻ + ZrMeCl3 → ZrMeCl2 + Cl⁻", "eV": {"ωB97M-V": 1.51, "PBE0-D3(BJ)": 1.56, "r²SCAN-D4": 1.58, "B2GP-PLYP-D3(BJ)": 1.66, "CCSD(T)": 1.6}, "agreement": "They agree on its sign, and span 0.15 eV (10% of ωB97M-V's).", "of_which_eV": {"zero-point": -0.06, "spin–orbit": 0.0}, "dissociation_energy_of_ZrMeCl3⁻_into_these_in_ωB97M-V_eV": 2.78}, {"ion pair": "e⁻ + ZrMeCl3 → ZrMeCl2⁺ + Cl⁻ + e⁻", "eV": {"ωB97M-V": 8.83, "PBE0-D3(BJ)": 8.81, "r²SCAN-D4": 8.8, "B2GP-PLYP-D3(BJ)": 8.94, "CCSD(T)": 8.94}, "agreement": "They agree on its sign, and span 0.14 eV (2% of ωB97M-V's).", "of_which_eV": {"zero-point": -0.04, "spin–orbit": 0.0}}]}], "notes": ["In ωB97M-V the lowest dissociative ionisation here is e⁻ + ZrMeCl3 → ZrCl3⁺ + CH3 + 2 e⁻, at 10.89 eV. It's the lowest in the other methods too.", "In ωB97M-V the lowest dissociative attachment here is e⁻ + ZrMeCl3 → ZrMeCl2 + Cl⁻, at 1.51 eV. Another is lower in r²SCAN-D4 and CCSD(T)."]}, "structures": [{"species": "ZrMeCl3", "spin": "singlet", "in_ωB97X-D3(BJ)": {"parts": [{"part": "Zr", "count": 1, "Hirshfeld_charge_e": 0.66}, {"part": "Me", "count": 1, "distances_Å": {"Zr–C": 2.172}, "Hirshfeld_charge_e": -0.13}, {"part": "Cl", "count": 3, "distances_Å": {"Zr–Cl": 2.326}, "Hirshfeld_charge_e": -0.18}], "angles_degrees": {"C–Zr–Cl": [105, 106], "Cl–Zr–Cl": [113]}, "zero_point_energy_eV": 1.04, "harmonic_wavenumbers_cm⁻¹": "94 95 101 108 125 127 389 421 422 512 513 542 1203 1422 1422 3034 3125 3126", "atoms_Å": "Zr 0.000 0.000 0.000; C -1.331 0.639 1.594; H -1.921 -0.207 1.962; H -2.018 1.411 1.230; H -0.755 1.051 2.429; Cl 1.159 1.910 -0.648; Cl 1.378 -1.615 0.951; Cl -1.389 -0.839 -1.666"}}, {"species": "ZrMeCl3⁺", "spin": "doublet", "⟨S²⟩_in_ωB97M-V": 0.75, "starts_relaxed": {"by the learned potential": 20, "by DFT": 8}, "in_ωB97X-D3(BJ)": {"parts": [{"part": "Zr", "count": 1, "Hirshfeld_charge_e": 0.8, "Hirshfeld_spin": 0.21}, {"part": "Me", "count": 1, "distances_Å": {"Zr–C": 2.513}, "Hirshfeld_charge_e": 0.36, "Hirshfeld_spin": 0.78}, {"part": "Cl", "count": 3, "distances_Å": {"Zr–Cl": 2.267}, "Hirshfeld_charge_e": -0.05, "Hirshfeld_spin": 0.0}], "angles_degrees": {"C–Zr–Cl": [105], "Cl–Zr–Cl": [114]}, "zero_point_energy_eV": 0.989, "harmonic_wavenumbers_cm⁻¹": "60 65 67 76 104 106 243 255 289 437 485 485 1023 1386 1389 3043 3216 3222", "atoms_Å": "Zr 0.000 0.000 0.000; C -1.515 0.761 1.854; H -1.969 -0.219 2.018; H -2.054 1.499 1.257; H -0.739 1.102 2.540; Cl 1.152 1.853 -0.616; Cl 1.294 -1.605 0.944; Cl -1.397 -0.781 -1.606"}}, {"species": "ZrMeCl3⁻", "spin": "doublet", "⟨S²⟩_in_ωB97M-V": 0.75, "starts_relaxed": {"by the learned potential": 20, "by DFT": 9}, "in_ωB97X-D3(BJ)": {"parts": [{"part": "Zr", "count": 1, "Hirshfeld_charge_e": 0.37, "Hirshfeld_spin": 0.84}, {"part": "Me", "count": 1, "distances_Å": {"Zr–C": 2.255}, "Hirshfeld_charge_e": -0.32, "Hirshfeld_spin": 0.04}, {"part": "Cl", "count": 3, "distances_Å": {"Zr–Cl": 2.439}, "Hirshfeld_charge_e": -0.34, "Hirshfeld_spin": 0.04}], "angles_degrees": {"C–Zr–Cl": [96, 97, 126], "Cl–Zr–Cl": [103, 135]}, "zero_point_energy_eV": 1.008, "harmonic_wavenumbers_cm⁻¹": "64 88 93 100 119 157 308 330 339 467 491 501 1159 1440 1442 2994 3068 3098", "atoms_Å": "Zr 0.000 0.000 0.000; C -1.195 0.740 1.764; H -1.798 -0.057 2.216; H -1.869 1.559 1.483; H -0.516 1.123 2.541; Cl 0.802 2.189 -0.717; Cl 1.007 -1.916 1.124; Cl -0.904 -0.964 -2.056"}}], "notes_on_the_results": {"doubts": ["The methods disagree on the spin of ZrCl3⁻: the triplet is lower in PBE0-D3(BJ), by up to 0.02 eV. The relaxed ZrCl3⁻ is taken as the singlet in every method.", "In the reference determinant of B2GP-PLYP-D3(BJ), ZrCl3⁻ is a mixture of spins (⟨S²⟩ is 0.62, against 0.00 for a pure singlet), which makes B2GP-PLYP-D3(BJ) less sure.", "The triplet of ZrMeCl2⁻ lies too close to its singlet to be sure of its spin."]}, "run_times": ["ωB97X-D3(BJ) relaxations of a neutral species, with its vibrations, and its single points in four functionals and with spin–orbit coupling, and its ions at that structure, its Hartree–Fock orbitals and its dipole in small fields, in PySCF (8 atoms): 403 s on 8 vCPUs (Intel Xeon).", "CCSD(T) in a quadruple-zeta basis, in PySCF, 18 runs (4 to 8 atoms): 79 to 4,340 s each on 16 vCPUs (AMD EPYC, Intel Xeon).", "search over the ions' shapes, conformers and spins, with the learned potential OrbMol-v2, 4 runs (4 to 8 atoms): 20 to 39 s each on 4 vCPUs (AMD EPYC, Intel Xeon).", "ωB97X-D3(BJ) relaxations of a cation, with its vibrations, and its single points in four functionals and with spin–orbit coupling, in PySCF (8 atoms): 488 s on 8 vCPUs (Intel Xeon).", "ωB97X-D3(BJ) relaxations of an anion, with its vibrations, and its single points in four functionals and with spin–orbit coupling, in PySCF (8 atoms): 917 s on 8 vCPUs (AMD EPYC).", "ωB97X-D3(BJ) relaxations of a neutral species, with its vibrations, and its single points in four functionals and with spin–orbit coupling, and its ions at that structure, its Hartree–Fock orbitals and its dipole in small fields, in PySCF, 4 runs (1 to 7 atoms): 20 to 1,007 s each on 4 vCPUs (AMD EPYC).", "ωB97X-D3(BJ) relaxations of a cation, with its vibrations, and its single points in four functionals and with spin–orbit coupling, in PySCF, 4 runs (1 to 7 atoms): 14 to 403 s each on 4 vCPUs (AMD EPYC).", "ωB97X-D3(BJ) relaxations of an anion, with its vibrations, and its single points in four functionals and with spin–orbit coupling, in PySCF, 4 runs (1 to 7 atoms): 13 to 1,141 s each on 4 vCPUs (AMD EPYC).", "CCSD(T) in a quadruple-zeta basis, in PySCF, 6 runs (1 to 4 atoms): 6 to 14 s each on 4 vCPUs (AMD EPYC)."]}